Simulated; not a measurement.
{"formula": "C19H16N2", "space_group": "P-1", "property": "electric field gradients and quadrupole couplings", "method": {"name": "r²SCAN+rVV10", "program": "dft", "known_error": "In our tests on 74 crystals, 83 quadrupole couplings of various elements lay typically 10% from the measured ones, and within 25% four times in five, though small ones can be far off."}, "notes": ["The gradients are for atoms at rest. Vzz is the tensor's principal value of largest size. A coupling is the size of eQVzz/h, for the isotope's tabulated quadrupole moment Q (Stone, IAEA, INDC(NDS)-0833, 2021). A site's number counts its element's sites in the structure's order.", "Our tests had no ²H, and no ¹⁴N in a molecule. Where water or a CH₃, NH₃ or NH₄ group turns, a measured coupling is an average, and can be far smaller.", "The remaining notes are on the crystal's structure and ground state.", "In a crystal of molecules, the gap in r²SCAN+rVV10 was typically 35 to 45% narrower than by G₀W₀ in our tests."], "caution": "Some of these results are doubtful; see the notes after them.", "structure": {"cell": {"a": 4.565, "b": 12.574, "c": 11.991, "alpha": 100.93, "beta": 91.66, "gamma": 95.74}, "sites": [["C", "2i", -0.0344, 0.2972, 0.0282], ["C", "2i", 0.0183, 0.0489, 0.697], ["C", "2i", 0.055, 0.6071, 0.745], ["C", "2i", 0.0717, 0.9573, 0.745], ["C", "2i", 0.0686, 0.2947, 0.2259], ["C", "2i", 0.08, 0.2475, 0.1112], ["C", "2i", 0.1648, 0.6069, 0.9415], ["C", "2i", 0.1277, 0.1323, 0.3159], ["C", "2i", 0.1768, 0.5577, 0.8273], ["C", "2i", 0.1778, 0.1503, 0.7342], ["C", "2i", 0.2491, 0.6826, 0.4333], ["C", "2i", 0.1925, 0.2427, 0.3142], ["C", "2i", 0.2939, 0.9691, 0.8304], ["C", "2i", 0.2857, 0.0898, 0.3988], ["C", "2i", 0.3235, 0.4556, 0.7946], ["C", "2i", 0.3942, 0.1597, 0.8201], ["C", "2i", 0.4682, 0.7467, 0.5223], ["C", "2i", 0.3912, 0.303, 0.3996], ["C", "2i", 0.4533, 0.0701, 0.8676], ["H", "2i", -0.021, 0.26, 0.9395], ["H", "2i", 0.0276, 0.7046, 0.4524], ["H", "2i", 0.0628, 0.5702, 0.6558], ["H", "2i", 0.1364, 0.2192, 0.6961], ["H", "2i", 0.2481, 0.5952, 0.4291], ["H", "2i", 0.1807, 0.1724, 0.0869], ["H", "2i", 0.2578, 0.5691, 0.0067], ["H", "2i", 0.2984, 0.7006, 0.3497], ["H", "2i", 0.2546, 0.3962, 0.8471], ["H", "2i", 0.2955, 0.9311, 0.4341], ["H", "2i", 0.3441, 0.8997, 0.8661], ["H", "2i", 0.2732, 0.4181, 0.7055], ["H", "2i", 0.3705, 0.9206, 0.0676], ["H", "2i", 0.4789, 0.7621, 0.1491], ["H", "2i", 0.4455, 0.3894, 0.4024], ["H", "2i", 0.4367, 0.5264, 0.1934], ["N", "2i", 0.1995, 0.9813, 0.3882], ["N", "2i", 0.5156, 0.854, 0.5233]], "relaxed_in": "r²SCAN+rVV10", "starting_structure": "a measured one from the Crystallography Open Database"}, "values": {"sites": {"C1": {"Vzz_1e21_V_per_m2": 3.08, "asymmetry": 0.09}, "C2": {"Vzz_1e21_V_per_m2": -2.76, "asymmetry": 0.26}, "C3": {"Vzz_1e21_V_per_m2": 2.36, "asymmetry": 0.31}, "C4": {"Vzz_1e21_V_per_m2": 1.62, "asymmetry": 0.62}, "C5": {"Vzz_1e21_V_per_m2": 2.58, "asymmetry": 0.42}, "C6": {"Vzz_1e21_V_per_m2": 2.73, "asymmetry": 0.15}, "C7": {"Vzz_1e21_V_per_m2": 2.64, "asymmetry": 0.24}, "C8": {"Vzz_1e21_V_per_m2": 1.44, "asymmetry": 0.36}, "C9": {"Vzz_1e21_V_per_m2": 2.9, "asymmetry": 0.34}, "C10": {"Vzz_1e21_V_per_m2": 1.92, "asymmetry": 0.34}, "C11": {"Vzz_1e21_V_per_m2": 0.52, "asymmetry": 0.18}, "C12": {"Vzz_1e21_V_per_m2": 3.13, "asymmetry": 0.22}, "C13": {"Vzz_1e21_V_per_m2": 2.78, "asymmetry": 0.18}, "C14": {"Vzz_1e21_V_per_m2": -2.01, "asymmetry": 0.8}, "C15": {"Vzz_1e21_V_per_m2": 0.59, "asymmetry": 0.03}, "C16": {"Vzz_1e21_V_per_m2": 2.68, "asymmetry": 0.18}, "C17": {"Vzz_1e21_V_per_m2": 2.56, "asymmetry": 0.65}, "C18": {"Vzz_1e21_V_per_m2": 1.5, "asymmetry": 0.37}, "C19": {"Vzz_1e21_V_per_m2": 2.32, "asymmetry": 0.13}, "H1": {"Vzz_1e21_V_per_m2": 2.85, "asymmetry": 0.05, "isotope": "2H", "quadrupole_coupling_size_MHz": 0.197, "highest_NQR_line_MHz": 0.15}, "H2": {"Vzz_1e21_V_per_m2": 2.75, "asymmetry": 0.02, "isotope": "2H", "quadrupole_coupling_size_MHz": 0.19, "highest_NQR_line_MHz": 0.144}, "H3": {"Vzz_1e21_V_per_m2": 2.89, "asymmetry": 0.07, "isotope": "2H", "quadrupole_coupling_size_MHz": 0.2, "highest_NQR_line_MHz": 0.153}, "H4": {"Vzz_1e21_V_per_m2": 2.96, "asymmetry": 0.08, "isotope": "2H", "quadrupole_coupling_size_MHz": 0.204, "highest_NQR_line_MHz": 0.157}, "H5": {"Vzz_1e21_V_per_m2": 2.84, "asymmetry": 0.04, "isotope": "2H", "quadrupole_coupling_size_MHz": 0.196, "highest_NQR_line_MHz": 0.149}, "H6": {"Vzz_1e21_V_per_m2": 2.86, "asymmetry": 0.06, "isotope": "2H", "quadrupole_coupling_size_MHz": 0.198, "highest_NQR_line_MHz": 0.151}, "H7": {"Vzz_1e21_V_per_m2": 2.87, "asymmetry": 0.07, "isotope": "2H", "quadrupole_coupling_size_MHz": 0.199, "highest_NQR_line_MHz": 0.153}, "H8": {"Vzz_1e21_V_per_m2": 2.78, "asymmetry": 0.02, "isotope": "2H", "quadrupole_coupling_size_MHz": 0.192, "highest_NQR_line_MHz": 0.145}, "H9": {"Vzz_1e21_V_per_m2": 2.78, "asymmetry": 0.03, "isotope": "2H", "quadrupole_coupling_size_MHz": 0.192, "highest_NQR_line_MHz": 0.145}, "H10": {"Vzz_1e21_V_per_m2": 2.64, "asymmetry": 0.22, "isotope": "2H", "quadrupole_coupling_size_MHz": 0.182, "highest_NQR_line_MHz": 0.147}, "H11": {"Vzz_1e21_V_per_m2": 2.9, "asymmetry": 0.06, "isotope": "2H", "quadrupole_coupling_size_MHz": 0.2, "highest_NQR_line_MHz": 0.153}, "H12": {"Vzz_1e21_V_per_m2": 2.82, "asymmetry": 0.04, "isotope": "2H", "quadrupole_coupling_size_MHz": 0.195, "highest_NQR_line_MHz": 0.148}, "H13": {"Vzz_1e21_V_per_m2": 2.9, "asymmetry": 0.07, "isotope": "2H", "quadrupole_coupling_size_MHz": 0.201, "highest_NQR_line_MHz": 0.154}, "H14": {"Vzz_1e21_V_per_m2": 2.92, "asymmetry": 0.07, "isotope": "2H", "quadrupole_coupling_size_MHz": 0.202, "highest_NQR_line_MHz": 0.155}, "H15": {"Vzz_1e21_V_per_m2": 2.93, "asymmetry": 0.09, "isotope": "2H", "quadrupole_coupling_size_MHz": 0.203, "highest_NQR_line_MHz": 0.157}, "H16": {"Vzz_1e21_V_per_m2": 2.74, "asymmetry": 0.02, "isotope": "2H", "quadrupole_coupling_size_MHz": 0.189, "highest_NQR_line_MHz": 0.143}, "N1": {"Vzz_1e21_V_per_m2": -6.49, "asymmetry": 0.37, "Vzz_axis": "at 89° to the line to its nearest atom, an H", "isotope": "14N", "quadrupole_coupling_size_MHz": 3.21, "highest_NQR_line_MHz": 2.7}, "N2": {"Vzz_1e21_V_per_m2": -7.45, "asymmetry": 0.14, "Vzz_axis": "at 58° to its shortest bond (to C)", "isotope": "14N", "quadrupole_coupling_size_MHz": 3.68, "highest_NQR_line_MHz": 2.89}}}, "ground_state": {"method": "r²SCAN+rVV10", "program": "dft", "energy_above_hull_meV_per_atom": 135, "magnetic_order": "none"}, "notes_on_the_results": {"notes": ["By Löwdin's projections, N1's p orbital along the axis of Vzz holds 1.56 electrons, and the two across it 1.24 each on average; N2's p orbital along the axis of Vzz holds 1.57 electrons, and the two across it 1.19 each on average. These counts move charge from anions to cations, so they compare only between sites with like neighbours, and to about 0.03 electron. In our tests such counts followed large changes of a gradient, but not always those of about 10%.", "Where the asymmetry is near 1, Vzz's sign and axis say little.", "The remaining notes are on the crystal's structure and ground state.", "Its volume ends 8% smaller than in the measured structure from which it began. The calculation leaves out thermal and zero-point expansion."]}, "run_times": {"this_property": ["r²SCAN+rVV10 single point with electric field gradients (74 atoms, 72 k-points): 52 s on 16 vCPUs (Intel Xeon).", "r²SCAN+rVV10 single point (74 atoms, 72 k-points): 65 s on 16 vCPUs (Intel Xeon).", "Together these used 31 vCPU-minutes."]}}